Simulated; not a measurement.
{"formula": "Na3Sr2OsO6", "space_group": "C2/m", "property": "magnetic ordering temperature, exchange couplings and magnons", "method": {"name": "r²SCAN fit to collinear orders' energies, with a classical Monte Carlo", "program": "The DFT code and UppASD 6.0.2", "known_error": "On insulators in our tests, it came within a quarter of the measured ordering temperature for 8 of 17, and was mostly too high."}, "notes": ["The couplings are from the energies of collinear orders, with the relaxed crystal held. 10 runs were made, in cells of up to 24 atoms. The k-meshes have 30 to 32 points.", "They are fitted to E = −Σ J e·e over pairs of unit vectors, so a positive J favours parallel spins. There are 5 couplings, out to 7.6 Å, which take in those of longer bonds. They have as many terms as there are energies, so nothing tests the fit.", "The magnons are from linear spin-wave theory without anisotropy.", "The Curie–Weiss temperature is much rougher than an ordering temperature, and can have the wrong sign where couplings compete.", "A coupling's neighbours are the number of such pairs that an atom of its first site has, on average.", "With the same couplings, quantum spins S would have mean-field and Curie–Weiss temperatures (S + 1)/S times as large as these classical ones.", "The values leave out spin–orbit coupling.", "The remaining notes are on the crystal's structure and ground state.", "With spin–orbit coupling a gap in r²SCAN is usually too narrow, so it needn't be nearer the real one than the gap without.", "The magnetic orders were compared without spin–orbit coupling, which is strong on Os, and can change which is lowest.", "r²SCAN can choose the wrong magnetic order, or give one to a crystal that really has none."], "caution": "The crystal's structure or ground state is in some doubt; see the notes after the results.", "structure": {"cell": {"a": 5.924, "b": 10.43, "c": 5.8, "beta": 109.32}, "sites": [["Na", "2a", 0, 0, 0], ["Na", "4g", 0, 0.3566, 0], ["Sr", "4h", 0, 0.1687, 0.5], ["Os", "2d", 0, 0.5, 0.5], ["O", "4i", 0.286, 0, 0.7049], ["O", "8j", 0.2056, 0.3641, 0.7167]], "relaxed_in": "r²SCAN", "starting_structure": "a calculated one from the Alexandria database"}, "values": {"neel_temperature_K": 17, "mean_field_temperature_K": 26, "curie_weiss_temperature_K": -34, "model_keeps_the_order": true, "magnon_bandwidth_meV": 5.3, "fastest_magnon_speed_km_per_s": 3.8, "slowest_magnon_speed_km_per_s": 1.3, "mean_spins_with_what_they_induce_μB": {"Os": 3.0}, "chief_couplings": [{"pair": "Os–Os", "distance_Å": 5.8, "neighbours": 2, "spins": "opposed", "J_meV": -2.0}, {"pair": "Os–Os", "distance_Å": 5.92, "neighbours": 2, "spins": "parallel", "J_meV": -0.58}, {"pair": "Os–Os", "distance_Å": 6.0, "neighbours": 4, "spins": "opposed", "J_meV": -0.45}, {"pair": "Os–Os", "distance_Å": 6.78, "neighbours": 2, "spins": "opposed", "J_meV": -1.0}, {"pair": "Os–Os", "distance_Å": 7.63, "neighbours": 4, "spins": "parallel", "J_meV": 0.03}]}, "ground_state": {"method": "r²SCAN", "program": "dft", "energy_above_hull_meV_per_atom": 32, "magnetic_order": "antiferromagnetic"}, "notes_on_the_results": {"notes": ["All of one atom's couplings add up to: Os +6.76 meV. In such a sum each counts as positive where it favours this order. In the model, parallel spins lie 7.8 meV per spin above this order, with the structure held.", "In the model this order is stable against every small turn, so no spiral, canting or other order lies lower.", "The remaining notes are on the crystal's structure and ground state.", "Without a U, the gap in r²SCAN of a compound with moments on an open d shell can be several times too narrow."]}, "run_times": {"this_property": ["r²SCAN single point, 4 runs (24 atoms, 30 k-points, spin-polarised): 26 to 42 s each on 4 vCPUs (Intel Xeon), summing to 2.3 min.", "r²SCAN single point, 6 runs (24 atoms, 32 k-points, spin-polarised): 11 to 16 s each on 16 vCPUs (Intel Xeon), summing to 81 s.", "UppASD, classical Heisenberg Monte Carlo temperature scan with the model's ground state and spin waves (2 spins and 14 couplings per cell, supercells of some thousands of spins): 16 s on 16 vCPUs (Intel Xeon).", "Together these used 35 vCPU-minutes."]}}